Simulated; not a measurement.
{"formula": "C6H6N2O2S", "space_group": "P2_1/c", "property": "Bader charges", "method": {"name": "r²SCAN+rVV10, with Bader's analysis of the density", "program": "our DFT code", "known_error": "In our tests on over 100 crystals, our DFT code's and VASP's mean charges of an element differed by 0.01 e in the median, and by about 0.3 e at most, in perchlorates, where our DFT code's match a calculation with all the electrons."}, "notes": ["Sites are numbered by element in the order of the structure's list, and are given only where an element's atoms differ by 0.05 e or more.", "A Bader charge is not an oxidation state: in a salt it's usually smaller, and in an alloy it also counts how the atoms share the space.", "Our own script averages the atoms' charges, and gives any maximum of the density on a bond between two like atoms of a non-metal or metalloid to those atoms.", "The remaining notes are on the crystal's structure and ground state.", "In a crystal of molecules, the gap in r²SCAN+rVV10 was typically 35 to 45% narrower than by G₀W₀ in our tests."], "values": {"mean_charges_e": {"C": 0.61, "H": 0.2, "O": -1.25, "N": -1.3, "S": 0.18}, "charges_of_unlike_sites_e": {"C1": -0.14, "C2": 1.71, "C3": 0.54, "C4": 1.02, "C5": 0.56, "C6": 0.0, "H1": 0.12, "H2": 0.14, "H3": 0.1, "H4": 0.63, "H5": 0.13, "H6": 0.1}, "mean_basin_volumes_Å3": {"C": 8.6, "H": 4.9, "O": 17.6, "N": 14.6, "S": 24.1}}, "structure": {"cell": {"a": 8.012, "b": 9.707, "c": 9.903, "beta": 117.87}, "sites": [["C", "4e", 0.0104, 0.2055, 0.3308], ["C", "4e", 0.089, 0.7079, 0.8118], ["C", "4e", 0.2561, 0.5097, 0.6013], ["C", "4e", 0.3245, 0.118, 0.3119], ["C", "4e", 0.4282, 0.5236, 0.2107], ["C", "4e", 0.446, 0.5358, 0.6518], ["H", "4e", -0.0352, 0.2371, 0.4144], ["H", "4e", -0.0303, 0.0976, 0.3044], ["H", "4e", 0.1481, 0.5498, 0.4929], ["H", "4e", 0.3454, 0.6734, 0.9737], ["H", "4e", 0.2768, 0.509, 0.1619], ["H", "4e", 0.4944, 0.5976, 0.5864], ["O", "4e", -0.0134, 0.1288, 0.6384], ["O", "4e", 0.2726, 0.731, 0.8755], ["N", "4e", 0.193, 0.067, 0.1803], ["N", "4e", 0.4882, 0.6008, 0.1306], ["S", "4e", 0.2619, 0.2168, 0.4289]], "relaxed_in": "r²SCAN+rVV10", "starting_structure": "a measured one from the Crystallography Open Database"}, "ground_state": {"method": "r²SCAN+rVV10", "program": "our DFT code", "energy_above_hull_meV_per_atom": 224, "magnetic_order": "none"}, "notes_on_the_results": {"notes": ["The remaining notes are on the crystal's structure and ground state.", "Its volume ends 7% smaller than in the measured structure from which it began. The calculation leaves out thermal and zero-point expansion."]}, "run_times": {"this_property": ["Our DFT code, r²SCAN+rVV10 single point with Bader charges (68 atoms, 72 k-points): 43 s on 16 vCPUs (Intel Xeon)."]}}